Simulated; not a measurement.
{"formula": "Al5As3S3", "space_group": "Pmm2", "property": "point defect", "of": {"defect": "interstitial As"}, "method": {"name": "r²SCAN supercell at one k-point, searched from several starting structures in PBEsol, corrected for its size, and set against HSE06's band edges", "program": "VASP 6.6.1, with our DFT code for the band edges and the permittivity, and pydefect 0.10.1 for the correction"}, "notes": ["Charges from +3 to −3 were calculated, in a supercell of 55 atoms whose images lie 9.6 Å apart. There, at one mean-value k-point, away from Γ, VASP relaxed 32 defect structures with PBEsol, and then, with r²SCAN, the best at each charge that the defect held. A relaxation stops, often at its first step in the second functional, once it is predicted to gain under 4 meV more in the first or 8 meV in the second, and that gain is counted. One that runs out of steps may have up to 50 meV left. The size correction (after Kumagai and Oba) uses a static permittivity of 8.0 to 9.6 by axis.", "The remaining notes are on the crystal's structure and ground state.", "The gap in r²SCAN is typically 20 to 30% too narrow, by our tests."], "caution": "Some of these results are doubtful; see the notes after them.", "structure": {"cell": {"a": 3.878, "b": 11.617, "c": 5.583}, "sites": [["Al", "1a", 0, 0, 0], ["Al", "2g", 0, 0.3462, 0.0311], ["Al", "2h", 0.5, 0.1755, 0.5045], ["As", "1c", 0.5, 0, 0.2621], ["As", "2g", 0, 0.178, 0.7641], ["S", "1b", 0, 0.5, 0.8066], ["S", "2h", 0.5, 0.3367, 0.2687]], "relaxed_in": "r²SCAN", "starting_structure": "a calculated one, made by putting other elements into a structure from the Materials Project or the Crystallography Open Database and relaxing it with the learned potential PET-OMat"}, "values": {"host_band_gap_eV": 2.31, "stable_charges": [2, 1, 0, -1], "transition_levels": [{"charges": "+2/+1", "above_valence_band_eV": 0.23, "below_conduction_band_eV": 2.07}, {"charges": "+1/0", "above_valence_band_eV": 1.36, "below_conduction_band_eV": 0.95}, {"charges": "0/-1", "above_valence_band_eV": 1.4, "below_conduction_band_eV": 0.9}], "formation_energy_with_fermi_level_at_valence_band_top_eV": {"+3": 1.63, "+2": 0.94, "+1": 1.17, "0": 2.52, "-1": 3.93}, "formation_energy_with_fermi_level_in_mid_gap_eV": 2.32, "growth_for_these_energies": {"favours_the_defect": "most", "chemical_potentials_from_elements_at_0_K_eV": {"As": 0.0}, "in_equilibrium_with": ["the phases into which the crystal would decompose, in its place", "elemental As"]}, "opposite_growth": {"chemical_potentials_from_elements_at_0_K_eV": {"As": -1.25}, "in_equilibrium_with": ["the phases into which the crystal would decompose, in its place", "elemental Al", "solid AlAs from the Materials Project"], "adds_to_formation_energy_eV": 1.25}, "unpaired_electrons": {"+2": 1, "+1": 0, "0": 1, "-1": 0}, "capture_of_a_carrier": {"charge_before": 0, "captures": "hole", "zero_phonon_line_eV": 1.36, "relaxation_energy_eV": 1.21, "mean_phonon_energy_meV": 17, "huang_rhys_factor": 70.0, "classical_barrier_to_nonradiative_capture_eV": 0.0, "emission_peak_if_radiative_eV": null, "emission_width_at_300_K_eV": null}}, "ground_state": {"method": "r²SCAN", "program": "our DFT code", "energy_above_hull_meV_per_atom": 25, "magnetic_order": "none"}, "notes_on_the_results": {"notes": ["Aligned by the mean electrostatic potential, HSE06's valence-band top lies 0.27 eV below r²SCAN's, and its conduction-band bottom 0.07 eV above r²SCAN's, whose gap is 1.97 eV with the supercell's settings. Unless it is said below, a deep level stays put while those edges move, so its depth changes by that edge's shift.", "At a charge of −1, it has 2 S at 2.36 to 2.81 Å and 2 Al at 2.46 Å, and one S atom has moved 1.0 Å away from it. At a charge of 0, with one unpaired electron and 70% of the atoms' spin on one As, it has 2 S at 2.55 Å and 4 Al at 2.85 to 3.10 Å. At a charge of +1, it has 3 S at 2.36 to 2.85 Å. At a charge of +2, with one unpaired electron and 69% of the atoms' spin on one As, it has 3 S at 2.34 to 2.85 Å.", "At a charge of +3 it or the atoms near it can rearrange, but the best such structure that was found misses being stable by 0.70 eV where it comes nearest: it has 4 S at 2.41 to 2.65 Å.", "These energies put the crystal 25 meV per atom above its competing phases of other formulas, which is within the functional's error, so it is taken as level with them, which narrows the chemical potentials' range or fixes them.", "At a charge of 0 the defect can capture a hole from the valence-band top, which frees 1.36 eV. The atoms then move, by 8.0 amu^½ Å in mass-weighted distance, and give 1.21 eV to phonons, so the emission peaks at 0.15 eV. Of that relaxation, 0.10 eV is the correction for the cell's size, mostly for the ions' polarisation beyond it. The motion and its forces are only those within the cell. By the forces that set off that motion, the phonons' mean energy is 17 meV, and so the Huang–Rhys factor is 70. That makes the band 0.34 eV wide at half its height in the cold, and 0.60 eV at 300 K. The two states' parabolas cross 0.00 eV up, which is the classical barrier to capture without light. Any error in HSE06's gap passes into these energies. Stiff modes rule the phonons' mean energy, so the Huang–Rhys factor is a lower bound. By these energies so much of what the capture frees goes to phonons that it would hardly give light, so its peak and width are only for information. In our tests in GaN, this method's emission peaks were 0.15 to 0.9 eV too low.", "That near the valence-band top, and at so high a charge, (+2/+1) may not lie in the gap at all, given the error of the correction for the cell's size.", "With the Fermi level at the valence-band top, the formation energy is 7.64 eV at a charge of −2 and 10.04 eV at −3. By these runs those charges are never stable, and in a larger cell the defect may not keep them.", "The size correction reaches 2.4 eV, so the energy at a charge of +3 is less sure. The level (+2/+1) lies inside r²SCAN's own valence band, and would leave the gap if it moved with that edge to HSE06's. The charge 0 is stable by only 0.02 eV, which is within this method's error, so it may not be stable at all. Each charge's spin was chosen at a k-point that splits degenerate levels, and in PBEsol unless another came close there, so a higher one may be the true one. Only its likeliest places were calculated, so a lower one may have been missed. Only the nearest neighbours are listed, so longer bonds may be left out."], "on_the_method": {"known_error": "This sort of defect wasn't checked systematically, but donors' levels deeper than 0.1 eV were 0.4 eV from measured ones on average, and anion vacancies' 0.6 eV; formation energies were 0.5 eV off for Schottky and Frenkel pairs, nearly all in halides, and a like calculation of neutral oxygen vacancies was 0.8 eV off."}}, "run_times": {"this_property": ["Our DFT code, r²SCAN single point (11 atoms, 32 k-points): 7 s on 4 vCPUs (AMD EPYC).", "Our DFT code, HSE06 single point with band energies (11 atoms, 32 k-points, bands at 4 k-points): 83 s on 16 vCPUs (AMD EPYC).", "Our DFT code, r²SCAN single point with band energies (11 atoms, 72 k-points, bands at 4 k-points): 14 s on 4 vCPUs (AMD EPYC).", "Our DFT code, r²SCAN DFPT Γ-point phonons, permittivity and Born charges with their ground state (11 atoms, 64 k-points, further k-points of its own for the field's response): 47 s on 16 vCPUs (AMD EPYC).", "pydefect, finite-size charge corrections, 38 runs: 2 to 4 s each on 4 vCPUs, summing to 86 s.", "Its runs, timed or not, include those on the perfect crystal, and any on an element, but not those behind its hull of competing phases."]}}